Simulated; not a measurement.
{"formula": "PdCuZn2", "space_group": "Pmmn", "property": "relaxed structure and formation energy", "method": {"name": "r²SCAN", "program": "dft", "known_error": "On alloys and other crystals with few anions or none in our tests, it missed measured formation enthalpies by 0.05 eV per atom and volumes by 1.5% on average. Its competing phases and elements may have used any of our builds. Put on one zero, their energies agreed within 0.13 meV per atom in nine of ten, but about one magnetic run in fifty ended in another state."}, "notes": ["A learned potential took the relaxation's first steps, and DFT finished it. No distortion of lower symmetry was looked for, except any that an order of spins or orbitals brings, so the crystal may be unstable against one.", "The hull is built from a list of measured and predicted phases of these elements, in the same method. Most of those were relaxed by a learned potential and then loosely by DFT, which in a few left the potential's cell as it was.", "In our tests the cohesive energies of 22 transition metals missed by 0.4 eV per atom on average, and a compound carries its elements' errors in proportion.", "The states at the Fermi level are averaged over about 0.1 eV.", "The formation energy is relative to fcc Pd (ferromagnetic in r²SCAN, unlike the real metal; the moments lower that metal by about 10 meV per Pd atom), fcc Cu and hcp Zn."], "values": {"formation_energy_eV_per_atom": -0.331, "energy_above_hull_meV_per_atom": 21, "cohesive_energy_eV_per_atom": 3.07, "band_gap_eV": 0.0, "states_at_fermi_level_per_eV_per_atom": 0.31, "unenhanced_sommerfeld_coefficient_mJ_per_K2_per_mol_of_atoms": 0.74, "density_g_per_cm3": 9.4, "volume_Å3_per_atom": 13.28, "magnetic_order": "none", "dimensions_of_bonding": 3, "is_polar": false, "nearest_neighbours_Å": {"Cu–Zn": 2.61, "Pd–Zn": 2.62}, "neighbours": {"Pd": "8 Zn (6 at 2.62 and 2 at 2.64 Å) and 4 Cu (2 at 2.73 and 2 at 2.74 Å) [anticuboctahedron]", "Cu": "8 Zn (4 at 2.61, 2 at 2.63 and 2 at 2.64 Å) and 4 Pd (2 at 2.73 and 2 at 2.74 Å) [anticuboctahedron]", "Zn": "4 Cu (2 at 2.61, 1 at 2.63 and 1 at 2.64 Å), 4 Pd (3 at 2.62 and 1 at 2.64 Å) and 4 Zn (1 at 2.73, 1 at 2.74 and 2 at 2.75 Å) [anticuboctahedron]"}, "shortest_distances_of_other_pairs_Å": {"Pd–Pd": 3.86, "Cu–Cu": 3.88}, "lowest_mixture_of_other_formulas": [{"formula": "PdZn", "space_group": "P4/mmm", "share_of_atoms": 0.5, "formation_energy_eV_per_atom": -0.596, "structure_is_from": "the Materials Project"}, {"formula": "Cu5Zn8", "space_group": "I-43m", "share_of_atoms": 0.342, "formation_energy_eV_per_atom": -0.126, "structure_is_from": "the Materials Project"}, {"formula": "Cu3Zn", "space_group": "Pm-3m", "share_of_atoms": 0.158, "formation_energy_eV_per_atom": -0.076, "structure_is_by_analogy": true}], "energy_above_that_mixture_meV_per_atom": 21}, "structure": {"origin_choice": 2, "cell": {"a": 4.32, "b": 5.464, "c": 4.5}, "sites": [["Pd", "2a", 0.25, 0.25, 0.1853], ["Cu", "2b", 0.25, 0.75, 0.1904], ["Zn", "4e", 0.25, 0.4994, 0.689]], "relaxed_in": "r²SCAN", "before_relaxation": {"source": "a calculated one from the Alexandria database", "space_group": "Pmmn", "origin_choice": 2, "cell": {"a": 4.397, "b": 5.577, "c": 4.522}, "sites": [["Pd", "2a", 0.25, 0.25, 0.1922], ["Cu", "2b", 0.25, 0.75, 0.1945], ["Zn", "4e", 0.25, 0.5002, 0.6956]]}}, "notes_on_the_results": {"notes": ["Another structure of this formula, one from Alexandria in space group P4/mmm, lies 6 meV per atom below the crystal. That structure has a formation energy of −0.338 eV per atom and 13.3 Å³ per atom, and is listed with 4 atoms in its primitive cell. On its own mesh of k-points, that structure's gap is zero in r²SCAN.", "No lower state came from starting with parallel spins."]}, "run_times": {"relaxation_and_ground_state": ["The learned potential PET-MAD, first guess at the structure, which DFT may not use (8 atoms): 18 s on 4 vCPUs (Intel Xeon).", "r²SCAN single point, 5 runs (8 atoms): from 16 s (300 k-points, light settings) to 37 s (864 k-points) on 4 vCPUs (Intel Xeon), summing to 2.0 min.", "r²SCAN relaxation (8 atoms, 360 k-points, 6 steps): 11 s on 16 vCPUs (Intel Xeon).", "r²SCAN single point with band energies (8 atoms, 420 k-points, bands at 354 k-points): 11 s on 16 vCPUs (Intel Xeon).", "Together these used 15 vCPU-minutes."]}}